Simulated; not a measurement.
{"about": "The threshold displacement energy is the least kinetic energy that one atom of a crystal has to be given for a defect to be left behind. It decides which ions and electrons damage the crystal in plasma etching, ion implantation and electron microscopy, and it depends strongly on the direction of the kick.", "case": "Ge, bonded to 4 Ge, in Ge (diamond structure), kicked in one direction (about 3° off [1 1 1], 3° from pointing at a bonded neighbour)", "series": ["Displacing Ge, bonded to 4 Ge, in Ge (diamond structure), as the kick's direction (indexed in cubic axes) changes", "Displacing an atom A, bonded to 4 A, in crystals A of the diamond structure, with the kick's direction fixed (about 3° off [1 1 1], 3° from pointing at a bonded neighbour), as the crystal changes"], "method": "Born–Oppenheimer molecular dynamics in r²SCAN, in VASP (plane waves to 300 eV, the PAW files Ge, one mean-value k-point, no spin, and Gaussian smearing of 0.1 eV), in a cell of 144 atoms at the lattice constants of r²SCAN. One atom of the relaxed crystal is given the kick, and our own velocity Verlet integrator moves the atoms on VASP's forces. Friction on the half of the atoms that lie farthest from the kick stands in for the rest of the crystal. A trajectory ends once every atom is back on a site of its own element, though not necessarily its first one, or once the damage has stopped changing. What is left is then relaxed, and counts as damage if an atom is still out of place and the cell lies over 0.5 eV above the perfect one. The kick is raised in strides of 20%, or more while no atom gets far, and the first stride that leaves damage is halved. Where an atom first went over 1.8 bonds and came back, at under two thirds of the threshold, the kicks 9.5% on either side are tried too.", "limits": "The nuclei are classical and start at rest, with no thermal or zero-point motion, which would blur the threshold. The electrons stay in their lowest state without spin, so excited states and doping play no part. The cell as a whole is neutral, though a vacancy and an interstitial in it can take opposite charges. Damage counts as lasting if it's still there at the end, however small the barrier to its healing, so much of it may not survive at room temperature. A stronger kick doesn't always leave more damage, and a narrow window of damage can be missed between the kicks that were tried, or below them.", "tests_of_the_method": "The cell's size, the friction and the rules for ending a trajectory were tested without DFT, on 180 thresholds in eight classical models of Si, diamond, SiC, GaN, CdTe, quartz and MgO, against longer runs in cells of about 4,000 atoms with no friction, and with the damage relaxed in both. Of the thresholds for any damage, 60% were the same and 86% within 20%, but 8% differed by over a factor of 1.5, and those for a vacancy and an interstitial did about as well. In the same models a search in steps of 9.5% found a lower window of damage in a tenth of the cases, a median 30% lower. The PAW files' errors at short range are from two free atoms' energy in r²SCAN, in VASP at 400 eV, less that with all electrons, in PySCF. Of 24 relaxed vacancy–interstitial pairs that were drawn at random (in Al2O3, AlN, GaAs, Ge, MgO, Si3N4, SiC, SiGe, SiO2), and run for 0.5 ps at about 250 K, 24 lasted. ", "lab_check": "In tetrahedral semiconductors this method passed its check against measurements. It sets r²SCAN's least threshold for a vacancy and an interstitial, over 10 to 16 directions, against one study's least threshold for each atom, as measured by irradiation with electrons: Si in Si, 10.4 against 12.9 eV (−19%, Loferski and Rappaport, Phys. Rev. 111, 432 (1958)); Ge in Ge, 9.52 against 14.5 eV (−34%, Loferski and Rappaport, Phys. Rev. 111, 432 (1958)); C in diamond, 31.1 against 35 eV (−11%, Phys. Rev. B 14, 3690 (1976)); C in SiC (3C), 18 against 21 eV (−14%, Limoge, C. R. Physique 9, 370 (2008)); As in GaAs, 10.4 against 10 eV (+4%, Barry et al., IEEE Trans. Nucl. Sci. 37, 1726 (1990)); P in InP, 10.4 against 8 eV (+30%, Massarani and Bourgoin, Phys. Rev. B 34, 2470 (1986)); Ga in GaN, 23.7 against 19 eV (+25%, IEEE Trans. Nucl. Sci. (2002)). The median error is 19%, against a pass mark of 25%. Of the 13 pairs whose measured values differ by a factor of 1.5 or more, 11 are in the right order, against a mark of 80%, and the error in their log ratios is 32% of those ratios' size, against a mark of 50%. Our rule for an empty site was changed after InP's first results had been seen. That is 7 of the 14 atoms that were planned, and the rest were left out for their cost and their little use in chips. Indium in InP wasn't among them, as its two measurements disagree (3 to 4 eV, and 6.7), but our 10.4 eV is at least 55% over both, and with 6.7 the pairs' order would just miss its mark. Our damage may be among any element and has to last only a picosecond or less, whereas a measurement is put down to one element, and sees only defects that last far longer.", "crystal_in_r²SCAN": {"name": "Ge (diamond structure)", "axes_in_which_directions_are_indexed_Å": {"a": [5.679, 0.0, 0.0], "b": [0.0, 5.679, 0.0], "c": [0.0, 0.0, 5.679]}, "volume_per_atom_Å³": 22.89, "masses_Da": {"Ge": 72.63}, "shortest_distance_between_the_supercell's_images_Å": 16.6, "the_struck_atom's_bonds_Å": {"Ge": [2.46, 2.46, 2.46, 2.46]}, "the_struck_atom's_Bader_charge": 0.0, "mean_Bader_charges": {"Ge": 0.0}}, "direction": {"name": "about 3° off [1 1 1], 3° from pointing at a bonded neighbour", "unit_vector": [0.619, 0.559, 0.552], "atoms_near_its_line": [{"element": "Ge", "ahead_Å": 2.46, "aside_Å": 0.13}, {"element": "Ge", "ahead_Å": 3.32, "aside_Å": 2.25}, {"element": "Ge", "ahead_Å": 3.34, "aside_Å": 2.22}]}, "threshold_displacement_energy_in_r²SCAN": {"for_any_lasting_damage": {"eV": 11.4, "between_eV": [10.9, 11.9]}, "for_a_vacancy_and_an_interstitial": {"eV": 11.4, "between_eV": [10.9, 11.9]}, "about": "Each is the middle of the two kicks that it lies between. The second needs an empty site: one that is left over when as many sites as possible are each given an atom of their own, within 0.8 of their shortest bond, or 0.65 for an atom of another element that has a nearer site. The second is usually sought up to three times the first, or 153 eV. The first also counts switched bonds and swapped atoms, if they cost over 0.5 eV. Either counts damage among any of the crystal's elements, and not only the struck one."}, "kicks_tried_in_r²SCAN": [{"kick_eV": 6.91, "outcome": "no damage: the crystal healed", "farthest_move_of_the_struck_atom_Å": 0.79, "most_kinetic_energy_of_another_atom_eV": 4.5, "fs": 310, "steps": 59, "drift_in_energy_as_percent_of_the_kick": -0.3}, {"kick_eV": 8.29, "outcome": "no damage: the crystal healed", "farthest_move_of_the_struck_atom_Å": 0.84, "most_kinetic_energy_of_another_atom_eV": 5.5, "fs": 365, "steps": 69, "drift_in_energy_as_percent_of_the_kick": -0.4}, {"kick_eV": 9.95, "outcome": "no damage: the crystal healed", "farthest_move_of_the_struck_atom_Å": 1.38, "most_kinetic_energy_of_another_atom_eV": 6.9, "fs": 581, "steps": 108, "drift_in_energy_as_percent_of_the_kick": -0.6}, {"kick_eV": 10.9, "outcome": "no damage: the crystal healed", "farthest_move_of_the_struck_atom_Å": 1.36, "most_kinetic_energy_of_another_atom_eV": 7.7, "fs": 599, "steps": 112, "drift_in_energy_as_percent_of_the_kick": -0.5}, {"kick_eV": 11.9, "outcome": "damage (empty sites: 1 Ge; atoms between sites or sharing one: 1 Ge)", "farthest_move_of_the_struck_atom_Å": 0.94, "most_kinetic_energy_of_another_atom_eV": 8.5, "stored_energy_eV": 6.0, "fs": 542, "steps": 95, "drift_in_energy_as_percent_of_the_kick": -0.3}], "course_of_the_weakest_damaging_kick_in_r²SCAN": {"kick_eV": 11.9, "columns": ["fs", "the struck atom's distance from its site, Å", "its kinetic energy, eV", "the cell's potential energy, eV"], "rows": [[7.06, 0.39, 10.59, 1.28], [9.18, 0.5, 9.5, 2.31], [13.87, 0.72, 5.85, 5.4], [20.29, 0.9, 1.1, 6.92], [26.59, 0.94, 0.05, 4.11], [41.08, 0.84, 0.57, 2.82], [59.36, 0.6, 0.8, 4.54], [89.69, 0.24, 0.27, 8.16], [136.51, 0.19, 0.06, 9.05], [204.01, 0.37, 0.02, 9.04], [301.51, 0.43, 0.03, 8.37], [444.01, 0.53, 0.03, 8.18]], "highest_potential_energy": {"eV": 9.35, "as_percent_of_the_kick": 79, "fs": 174.0, "the_struck_atom's_distance_from_its_site_Å": 0.33}, "most_kinetic_energy_of_another_atom": {"element": "Ge", "eV": 8.49, "fs": 33.9}, "closest_approaches_Å": {"Ge–Ge": 1.74}, "error_of_the_PAW_files_for_two_free_atoms_that_close_as_percent_of_the_kick": {"Ge–Ge": 0.5}}, "what_it_leaves_in_r²SCAN": {"kick_eV": 11.9, "the_struck_atom_ends": "on its own site, 0.4 Å from its start", "empty_sites": [{"element": "Ge", "from_the_struck_atom's_site_Å": 2.46}], "atoms_out_of_place": 1, "those_atoms": [{"atom": "another Ge (number 1)", "moved_Å": 4.81, "nearest_site": "Ge", "from_that_site_Å": 2.41, "from_the_nearest_empty_site_or_its_periodic_image_Å": 4.81, "neighbours_Å": [["Ge", 2.58], ["Ge", 2.58], ["Ge", 2.59], ["Ge", 2.67], ["Ge", 2.9], ["Ge", 2.91], ["Ge", 2.92], ["Ge", 2.95]]}], "atoms_that_took_a_like_atom's_site": 0, "stored_energy_eV": 6.0, "stored_as_percent_of_the_kick": 50}, "energies_by_method": {"about": "Single points in VASP, without spin, on the r²SCAN structures from the kick of 11.9 eV, each less the perfect cell's energy in the same method. They show how far the methods agree on the energies behind the threshold, and aren't thresholds themselves.", "potential_energy_of_its_highest_frame": {"r²SCAN": {"eV": 9.36}, "PBEsol": {"eV": 7.9, "percent_over_r²SCAN": -15.6}, "RPBE": {"eV": 8.18, "percent_over_r²SCAN": -12.5}, "HSE06": {"eV": 9.7, "percent_over_r²SCAN": 3.7}, "with_other_settings": {"r²SCAN on four k-points": {"eV": 9.31, "percent_over_r²SCAN": -0.5}}, "the_methods_agree_on_its_sign": true}, "energy_stored_in_the_relaxed_damage": {"r²SCAN": {"eV": 6.0}, "PBEsol": {"eV": 4.45, "percent_over_r²SCAN": -25.9}, "RPBE": {"eV": 4.44, "percent_over_r²SCAN": -26.0}, "HSE06": {"eV": 6.19, "percent_over_r²SCAN": 3.1}, "with_other_settings": {"r²SCAN on four k-points": {"eV": 6.05, "percent_over_r²SCAN": 0.7}}, "the_methods_agree_on_its_sign": true}, "spin": "In r²SCAN, a start from parallel moments on the atoms around the damage finds no lower state with spin."}, "projectiles_from_r²SCAN's_threshold_for_any_damage": {"about": "The least energy with which each could hand a free atom of this element 11.4 eV, in one head-on collision. These aren't a real ion's thresholds: it loses energy on its way in and pushes on several atoms at once, but in a compound can hand on more by way of another element's atom.", "ions_eV": {"H": 211.0, "He": 57.6, "B": 25.3, "F": 17.3, "Ar": 12.4, "As": 11.4, "Xe": 12.4}, "electron_keV": 293.0}, "structures": {"about": "Lengths are in Å, positions are Cartesian, and atoms are counted from 0.", "primitive_cell": {"symbols": ["Ge", "Ge"], "cell": [[0.0, 2.8393, 2.8393], [2.8393, 0.0, 2.8393], [2.8393, 2.8393, 0.0]], "positions": [[4.259, 4.259, 4.259], [5.6786, 5.6786, 5.6786]]}, "struck_atom_of_the_primitive_cell": 0, "supercell_in_primitive_vectors": [[-5, 2, 2], [-2, 5, -1], [-1, -2, -2]], "struck_atom_of_the_supercell": {"number": 0, "starts_at": [12.777, -18.455, -4.259]}, "supercell_after_the_kick_of_11.9_eV": {"symbols": ["Ge", "Ge", "Ge", "Ge", "Ge", "Ge", "Ge", "Ge", "Ge", "Ge", "Ge", "Ge", "Ge", "Ge", "Ge", "Ge", "Ge", "Ge", "Ge", "Ge", "Ge", "Ge", "Ge", "Ge", "Ge", "Ge", "Ge", "Ge", "Ge", "Ge", "Ge", "Ge", "Ge", "Ge", "Ge", "Ge", "Ge", "Ge", "Ge", "Ge", "Ge", "Ge", "Ge", "Ge", "Ge", "Ge", "Ge", "Ge", "Ge", "Ge", "Ge", "Ge", "Ge", "Ge", "Ge", "Ge", "Ge", "Ge", "Ge", "Ge", "Ge", "Ge", "Ge", "Ge", "Ge", "Ge", "Ge", "Ge", "Ge", "Ge", "Ge", "Ge", "Ge", "Ge", "Ge", "Ge", "Ge", "Ge", "Ge", "Ge", "Ge", "Ge", "Ge", "Ge", "Ge", "Ge", "Ge", "Ge", "Ge", "Ge", "Ge", "Ge", "Ge", "Ge", "Ge", "Ge", "Ge", "Ge", "Ge", "Ge", "Ge", "Ge", "Ge", "Ge", "Ge", "Ge", "Ge", "Ge", "Ge", "Ge", "Ge", "Ge", "Ge", "Ge", "Ge", "Ge", "Ge", "Ge", "Ge", "Ge", "Ge", "Ge", "Ge", "Ge", "Ge", "Ge", "Ge", "Ge", "Ge", "Ge", "Ge", "Ge", "Ge", "Ge", "Ge", "Ge", "Ge", "Ge", "Ge", "Ge", "Ge", "Ge", "Ge", "Ge"], "cell": [[11.3572, -8.5179, -8.5179], [11.3572, -8.5179, 8.5179], [-11.3572, -8.5179, -8.5179]], "positions": [[13.11, -18.3, -4.09], [16.97, -14.25, -0.06], [18.48, -15.73, -1.53], [19.92, -14.22, -0.02], [7.03, -12.74, -9.96], [8.48, -11.36, -8.54], [9.91, -12.78, -7.12], [11.33, -11.35, -5.7], [10.0, -15.63, -4.25], [11.47, -14.28, -2.8], [12.73, -12.81, -4.32], [14.08, -11.28, -2.95], [13.14, -15.84, -1.64], [14.07, -14.21, -0.02], [15.5, -12.68, -1.5], [17.02, -11.29, 0.0], [18.48, -9.92, -1.43], [19.9, -8.52, 0.03], [18.52, -12.72, 1.48], [19.96, -11.29, 2.91], [21.37, -9.91, 1.46], [22.84, -8.54, 2.93], [3.84, -9.76, -10.19], [5.53, -8.65, -8.62], [7.05, -9.94, -7.13], [8.49, -8.53, -5.7], [9.95, -7.12, -7.09], [11.36, -5.68, -5.68], [7.12, -12.79, -4.26], [8.55, -11.39, -2.83], [9.92, -9.94, -4.27], [11.32, -8.5, -2.85], [12.78, -7.09, -4.25], [14.2, -5.66, -2.84], [9.99, -12.82, -1.43], [11.34, -11.35, 0.0], [12.74, -9.91, -1.42], [14.19, -8.5, -0.02], [15.62, -7.09, -1.43], [17.04, -5.68, 0.01], [12.75, -12.74, 1.46], [14.19, -11.34, 2.86], [15.59, -9.91, 1.44], [17.04, -8.51, 2.85], [18.47, -7.1, 1.43], [19.9, -5.69, 2.86], [18.46, -9.92, 4.28], [19.91, -8.51, 5.69], [1.39, -10.0, -7.13], [2.74, -8.62, -5.61], [4.15, -7.18, -7.01], [5.67, -5.69, -5.61], [4.27, -9.96, -4.24], [5.69, -8.53, -2.82], [7.12, -7.11, -4.23], [8.54, -5.65, -2.83], [10.01, -4.23, -4.23], [11.48, -2.76, -2.87], [7.11, -9.96, -1.42], [8.48, -8.52, 0.02], [9.91, -7.1, -1.4], [11.35, -5.68, 0.0], [12.78, -4.25, -1.4], [14.24, -2.83, -0.02], [7.1, -12.8, 1.4], [8.49, -11.37, 2.84], [9.91, -9.94, 1.43], [11.36, -8.53, 2.82], [12.77, -7.1, 1.42], [14.2, -5.68, 2.84], [15.62, -4.27, 1.42], [17.04, -2.86, 2.84], [12.77, -9.93, 4.27], [14.2, -8.51, 5.68], [15.62, -7.09, 4.26], [17.04, -5.68, 5.68], [18.47, -7.1, 7.09], [19.9, -5.69, 8.51], [-1.36, -7.11, -7.15], [-0.02, -5.68, -5.68], [1.38, -7.1, -4.24], [2.84, -5.7, -2.82], [4.24, -4.24, -4.23], [5.69, -2.83, -2.83], [1.42, -9.93, -1.42], [2.83, -8.52, 0.02], [4.26, -7.11, -1.4], [5.68, -5.68, 0.0], [7.11, -4.25, -1.42], [8.54, -2.83, -0.02], [10.0, -1.41, -1.43], [11.48, 0.03, -0.09], [4.26, -9.96, 1.43], [5.55, -8.48, 2.92], [7.03, -7.12, 1.46], [8.48, -5.7, 2.83], [9.92, -4.28, 1.42], [11.34, -2.86, 2.84], [7.01, -9.96, 4.23], [8.57, -8.62, 5.58], [9.94, -7.1, 4.23], [11.36, -5.69, 5.67], [12.78, -4.26, 4.25], [14.2, -2.85, 5.69], [12.78, -7.1, 7.1], [14.19, -5.68, 8.52], [15.62, -4.27, 7.1], [17.04, -2.85, 8.52], [-1.44, -4.26, -4.25], [0.0, -2.85, -2.84], [-1.45, -7.08, -1.42], [-0.01, -5.68, -0.01], [1.42, -4.27, -1.42], [2.84, -2.84, 0.0], [4.25, -1.41, -1.42], [5.68, 0.0, -0.01], [1.41, -7.08, 1.43], [2.87, -5.7, 2.85], [4.26, -4.26, 1.42], [5.68, -2.83, 2.82], [7.12, -1.41, 1.41], [8.55, 0.0, 2.81], [3.84, -7.34, 4.44], [5.53, -5.77, 5.55], [7.06, -4.28, 4.25], [8.5, -2.86, 5.67], [9.93, -1.43, 4.25], [11.32, 0.0, 5.69], [9.95, -4.25, 7.08], [11.36, -2.84, 8.52], [12.78, -4.26, 9.93], [14.17, -2.83, 11.36], [-1.41, -1.45, -1.42], [0.0, 0.0, -0.01], [1.41, -1.43, 1.41], [2.83, 0.01, 2.83], [4.26, 1.42, 1.41], [5.68, 2.84, 2.83], [4.27, -1.4, 4.23], [5.69, 0.01, 5.67], [7.11, 1.42, 4.23], [8.48, 2.86, 5.68], [4.26, 4.27, 4.24], [5.55, 5.76, 5.72]]}}, "run_times": ["r²SCAN relaxation of the crystal's own cell in VASP (2 atoms): 81 s on 16 vCPUs (AMD EPYC).", "r²SCAN relaxation in VASP (144 atoms): 297 s on 32 vCPUs (AMD EPYC).", "a leg of a r²SCAN trajectory in VASP, 7 runs (144 atoms): 1,367 to 3,673 s each on 32 vCPUs (AMD EPYC, Intel Xeon).", "r²SCAN relaxation after a trajectory, in VASP (144 atoms): 451 s on 32 vCPUs (AMD EPYC).", "single points in VASP (r²SCAN, PBEsol, RPBE), 3 runs (144 atoms): 89 to 174 s each on 32 vCPUs (AMD EPYC, Intel Xeon).", "single point in VASP (r²SCAN), 4 runs (144 atoms): 193 to 556 s each on 32 vCPUs (AMD EPYC, Intel Xeon).", "single points in VASP (r²SCAN, HSE06), 3 runs (144 atoms): 1,159 to 2,054 s each on 32 vCPUs (AMD EPYC, Intel Xeon).", "r²SCAN single point in VASP, with Bader's charges by critic2 (144 atoms): 117 s on 32 vCPUs (AMD EPYC)."]}